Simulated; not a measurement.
{"formula": "CoS2", "space_group": "Pa-3", "property": "an error bar on a formation energy", "method": {"name": "BEEF-vdW's ensemble, starting from the crystal as relaxed in r²SCAN", "program": "VASP 6.6.1", "settings": {"compare": "elements"}, "run_in": "BEEF-vdW", "as_run": ["Energies in BEEF-vdW, by VASP. Each spread is one standard deviation over its ensemble of functionals, with the structures and densities held.", "The crystal was relaxed again in BEEF-vdW, from its ground state's magnetic order, and its volume grew by 1.9%."], "by_quantity": ["formation energy: BEEF-vdW, with its ensemble's spread"], "in_general": "The crystal, its elements and competing phases are relaxed in BEEF-vdW, which has an ensemble of variants (Wellendorff et al., 2012). All variants are GGAs with the same dispersion, so their spread misses shared errors. Of our 124 nonmagnetic compounds, 65% had a measured enthalpy within one spread. BEEF-vdW's formation enthalpies averaged 0.18 eV per atom too shallow for insulators, 0.12 for carbides, nitrides and borides, and about right for intermetallics. VASP gives the energies, their parts, forces and stresses, and ASE makes the ensemble's members from the parts. Our own scripts step the structures to their minima, take differences between phases, and work out the members' spread and shares.", "caveats": ["The ground state's runs didn't search the filling of the open d or f shell, so a state of lower energy, perhaps with a gap, may have been missed."]}, "notes": ["Energies in BEEF-vdW, by VASP. Each spread is one standard deviation over its ensemble of functionals, with the structures and densities held.", "It wasn't set against any competing phase.", "All the ensemble's functionals are GGAs, so its spread leaves out what a U or exact exchange would do to d or f electrons with moments. Our 124 test compounds had no moments."], "values": {"formation_energy_in_BEEF-vdW_in_eV_per_atom": -0.303, "spread_of_the_formation_energy_over_BEEF-vdW's_ensemble_in_eV_per_atom": 0.119}, "structure": {"cell": {"a": 5.527}, "sites": [["Co", "4a", 0, 0, 0], ["S", "8c", 0.3904, 0.3904, 0.3904]], "relaxed_in": "r²SCAN", "starting_structure": "a measured one from the Crystallography Open Database"}, "notes_on_the_results": {"notes": ["The crystal was relaxed again in BEEF-vdW, from its ground state's magnetic order, and its volume grew by 1.9%.", "Formation energy: −0.303 eV per atom, with a spread of 0.119, from ferromagnetic hcp Co (space group P6_3/mmc) and orthorhombic S₈ (space group Fddd)."], "on_the_method": {"uncertainty_of_the_calculation": {"formation energy": "0.12 eV per atom"}}}, "run_times": {"this_calculation": ["VASP, BEEF-vdW single point, 2 runs (12 atoms, spin-polarised): 44 s (32 k-points, light settings) and 2.5 min (250 k-points) on 16 vCPUs (AMD EPYC).", "The learned potential PET-OMat, finite-difference Hessian to precondition DFT's relaxation (12 atoms): 8 s on 4 vCPUs (AMD EPYC).", "VASP, BEEF-vdW relaxation (12 atoms, 128 k-points, spin-polarised, 3 steps): 3.0 min on 16 vCPUs (AMD EPYC).", "VASP, BEEF-vdW single point with its error ensemble, 2 runs (spin-polarised): 63 s (2 atoms, 5,733 k-points) and 2.2 min (12 atoms, 250 k-points) on 16 vCPUs (AMD EPYC).", "VASP, BEEF-vdW single point with its error ensemble (32 atoms, 32 k-points): 2.8 min on 32 vCPUs (AMD EPYC).", "Together these used 4.0 vCPU-hours."]}}